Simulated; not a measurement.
{"formula": "La12Co6Sb", "space_group": "Im-3", "property": "magnetocrystalline anisotropy and orbital moments", "method": {"name": "r²SCAN with spin–orbit coupling, in the projected form, by second variation, summed by tetrahedra", "program": "dft", "known_error": "On 20 ferromagnetic metals in our tests, given their measured structures and orders, it had the measured easy direction for 16 and the anisotropy constant within a factor of two for 10, but another order can reverse its sign. r²SCAN has no unique form for spins that can tilt. On 60 random magnets with small cells, in the DFT code but with smearing, older PAW data and coarser k-meshes, the spin–orbit part in its multicollinear form, which we trust less, differed from the projected form's by a median of 21%, and had the other sign for 6. In the projected form, second variation came within 10% of self-consistent runs for 56 of the 58 of those that had both."}, "notes": ["In the calculated order, spins are parallel out to 2.27 Å, and opposed in 2/3 of the Co–Co pairs at 4.12 Å. The real crystal's pattern can be another.", "The anisotropy is for 0 K, and includes the dipolar energy. We haven't tested the orbital moments against measurements.", "The remaining notes are on the crystal's structure and ground state.", "r²SCAN puts the magnetic metals Cr, Fe and Co too low in energy beside many of their compounds, so one that has been made can seem unstable, most of all where that element is among its competing phases.", "r²SCAN can give a metal moments that are too large, or that the real one lacks, and can choose the wrong order."], "caution": "The crystal's structure or ground state is in some doubt; see the notes after the results.", "structure": {"cell": {"a": 10.201}, "sites": [["La", "24g", 0, 0.1929, 0.3117], ["Co", "12e", 0.1114, 0, 0.5], ["Sb", "2a", 0, 0, 0]], "relaxed_in": "r²SCAN", "starting_structure": "a calculated one from the Alexandria database"}, "values": {"anisotropy_constant_MJ_per_m3": 0.093, "anisotropy_energy_meV_per_magnetic_atom": 0.051, "easy_axis": "c", "hard_axis": "a", "direction_is_clear_of_the_k_point_error": true, "orbital_moments_μB": {"spins along c": {"La": -0.003, "Co": 0.04}, "spins along b": {"La": -0.003, "Co": 0.044}}}, "ground_state": {"method": "r²SCAN", "program": "dft", "energy_above_hull_meV_per_atom": 75, "magnetic_order": "ferrimagnetic"}, "notes_on_the_results": {"notes": ["Spin–orbit coupling is added to the collinear state by second variation. In r²SCAN the spin moments within atomic spheres are La 0.01, −0.01 and −0.08; Co 0.89, 0.82 and −0.94 μB.", "The easiest direction is c. Spins along b cost 0.051 meV per magnetic atom more, and along a, the hardest, 0.091. The barrier between the first two is K = 0.093 MJ/m³, to within about 0.009 from the k-points and how they are summed. The order has less symmetry than the crystal, and these directions are for one of its domains.", "In meV per magnetic atom, the energy along b less that along c is made of +0.050 from spin–orbit coupling in second variation with smearing, +0.001 from removing the smearing and +0.000 from the dipolar fields between the atoms (without a sample's shape). Half the change in each element's spin–orbit energy is La +0.033, Co +0.014, Sb +0.003. That splits what two elements cause together equally between them, and would add up to the first part if second order were exact.", "Orbital moments are means over a site's atoms, projected on orthogonalised (Löwdin) atomic orbitals, in second variation, and positive where parallel to the atom's spin.", "The dipolar part is summed over the spin density of the run without spin–orbit coupling. It leaves out each atom's field on itself, taking an atom to be all the points that lie nearest to it. With touching spheres as the atoms, it would be −0.001 meV per magnetic atom, in place of +0.000.", "In its projected form, r²SCAN sees the spin density only along the direction that is being tested, so a tilt of the spins away from that direction has no exchange field.", "The finest k-mesh has 1,000 points. The directions' energies are summed on it by tetrahedra, which have no smearing but converge more slowly with the k-mesh. The density, the spin and orbital moments and the elements' shares have a Gaussian smearing of 0.1 eV. The PAW data and the cutoff, of 561 eV, are the defaults of the DFT code.", "The remaining notes are on the crystal's structure and ground state.", "A non-collinear magnetic order, of which none was calculated, is likely to be lower."]}, "run_times": {"this_property": ["r²SCAN single point (19 atoms, 5×5×5 k-mesh, spin-polarised): 74 s on 8 vCPUs (Intel Xeon).", "NumPy and SciPy, dipolar sum over the spin density: 17 s on 8 vCPUs (Intel Xeon).", "r²SCAN single point with force-theorem magnetic anisotropy, continued from the converged state (19 atoms, 5×5×5 k-mesh, 10×10×10 k-mesh for the non-self-consistent bands, spin-polarised): 12 min on 8 vCPUs (Intel Xeon).", "Together these used 1.8 vCPU-hours."]}}